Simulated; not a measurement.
{"material": "amorphous AlYO₃ on monolayer MoS₂", "family": "amorphous insulators on monolayer channels", "design": {"channel": "MoS2", "host": "Y", "guest": "Al", "share": 0.5, "nitrogen": 0}, "what": "band alignment of amorphous AlYO₃ and monolayer MoS₂, as the mean of 16 stacks", "method": "A stack is periodic, with one perfect trigonal prismatic sheet of 12 formula units between the two faces of a film of the insulator. The film was melted and quenched alone by the learned potential PET-MAD, with every mass set to 25 u, and four hydrogens on each face, which extra anions balance (two H₂O in an oxide). Restraints kept it within 21 Å, the anions apart, and each hydrogen on an anion near its face. That potential, with D3's dispersion, laid the sheet on the film and set the stack's height. Then r²SCAN+rVV10 relaxed its atoms for up to about eight steps at Γ, and r²SCAN at one other k-point lined up the sheet and the film's middle by the potentials at their atoms. The insulator's edges are medians over 6 cells of the glass alone, which PET-MAD quenched and r²SCAN relaxed. They are from PBE0 with 1/ε∞ of exact exchange, in one snapshot of PET-MAD's zero-point and 300 K vibrations. The sheet is cut from the 2H crystal, as r²SCAN+rVV10 relaxes that. Its edges are the free sheet's in HSE06, each moved as spin–orbit coupling moves r²SCAN's. The code is our DFT code, but for the crystal, the spin–orbit shifts and the glass's ε∞, which are VASP's. The optical permittivity is from r²SCAN in VASP.", "check_against_measurements": {"summary": "This method failed its check, against 20 barriers for holes by photoemission on MoS₂ and WS₂ of one or more layers. A change of insulator was 1.31 eV off (root mean square), where 0.5 was allowed and predicting no change gives 1.28. The values were 1.0 eV off, and the worst, one each of TiO₂ and ZnO, 2.5 eV. Three changes of channel on silica were 0.95 eV off, against 0.57. Six conduction edges by internal photoemission were from 0.4 eV too low to 1.4 eV too high. These figures are from before hydrogen was tethered to the anions in the melt. The channel's gap, which the barrier for electrons subtracts, is unchecked, as are the density, the permittivity and the bonds.", "properties": {}}, "caveats": ["The barriers rest on the dipoles of the film's faces, which the potential and the assumed amount of hydrogen set, and the standard errors leave that out. The potential feels no long-range field, and nothing keeps a film unpolarised. So a stack's barriers are for the film's middle, between faces whose own can differ by 2 eV. An insulator that is grown on a sheet may meet it quite differently, and its screening of the sheet's gap isn't included.", "A stack has a gap if r²SCAN gives it over 0.3 eV at its one k-point. The others are averaged in, and the mean is unsound if they are the majority.", "By our own rule, a cell is partly crystallised if its cations' strongest Bragg peak is over half a perfect crystal's. Glassy ones have 0.15 to 0.4 of it, and some lie between.", "The hybrid's gaps of these glasses can miss those of real films by about 2 eV either way. Silica's is 9.9 eV against a measured 8.9 (Afanas'ev and Stesmans, 2000).", "The quick quench leaves defects in some films, such as molecules of water, or silicon with under four anions."], "against_photoemission": "This very pair wasn't compared. In the check's Al₂O₃ on monolayer MoS₂, the insulator's conduction edge over the channel's valence edge is 0.31 eV above one group's measured value, and the barrier for holes is 0.61 eV below one group's measured value. In the check's Al₂O₃ on multilayer MoS₂, the barrier for holes is within 0.1 eV of the median of 2 series of measurements (whose values span 0.0 eV). In the check's Al₀.₅₇Hf₀.₄₃O₁.₇₂ on multilayer MoS₂, the barrier for holes is 0.18 eV below one group's measured value. In the check's Al₀.₇₁Hf₀.₂₉O₁.₆₅ on multilayer MoS₂, the barrier for holes is 0.25 eV below one group's measured value. This design may miss by another amount.", "percent_of_stacks_with_a_gap": 100.0, "channel_gap_ev": 2.088, "values": {"electron_barrier_ev": 3.082, "hole_barrier_ev": 1.247, "insulator_gap_ev": 6.418, "density_g_cm3": 4.063, "optical_permittivity": 3.221}, "standard_errors_of_sampling": {"electron_barrier_ev": 0.095, "hole_barrier_ev": 0.085, "insulator_gap_ev": 0.089, "density_g_cm3": 0.043, "optical_permittivity": 0.025}, "standard_deviation_between_stacks_ev": 0.268, "with_the_glass_edges_from": {"r2scan": {"electron_barrier_ev": 2.445, "hole_barrier_ev": -0.171}, "hse06": {"electron_barrier_ev": 2.682, "hole_barrier_ev": 0.599}, "dielectric_dependent_pbe0_at_rest": {"electron_barrier_ev": 3.206, "hole_barrier_ev": 1.37}}, "partly_crystallised_but_counted_with_the_rest": {"stacks": "0 of 16", "cells_of_the_glass": "0 of 6"}, "estimate_for_four_sheets": {"how": "No such stack was calculated. Four free sheets' edges are placed by the potentials at their outermost sheet's atoms, in the monolayer's line-up. They are from a 6×6 k-mesh, which can widen the gap by about 0.1 eV.", "electron_barrier_ev": 3.09, "hole_barrier_ev": 1.787, "channel_gap_ev": 1.541}, "definitions": "The barrier for holes is the channel's valence edge less the insulator's, and that for electrons is the insulator's conduction edge less the channel's. By our own rule, the glass's valence edge passes over one filled level for every 20 anions, which in oxides usually puts it 0.2 to 0.7 eV under the highest, and with nitrogen can put it further. Its conduction edge passes over up to as many empty levels that are spread over fewer than ten atoms.", "run_times": ["r²SCAN and HSE06 on the channel in our DFT code, 2 runs (3 to 12 atoms): 8 to 30 s each on 16 vCPUs (AMD EPYC, Intel Xeon).", "melt, quench and vibrations of the glass with PET-MAD, 6 runs (110 atoms): 1,494 to 2,301 s each on 4 vCPUs (AMD EPYC).", "r²SCAN relaxation of the glass in our DFT code, 6 runs (110 atoms): 90 to 662 s each on 16 vCPUs (AMD EPYC, Intel Xeon).", "levels of the glass in our DFT code, once with HSE06 and twice with dielectric-dependent PBE0, 6 runs (110 atoms): 173 to 328 s each on 16 vCPUs (AMD EPYC, Intel Xeon).", "melt and quench of the film with PET-MAD, 16 runs (132 atoms): 1,125 to 2,177 s each on 4 vCPUs (AMD EPYC, Intel Xeon).", "relaxation of the sheet on the film with PET-MAD and D3, 16 runs (168 atoms): 234 to 1,370 s each on 4 vCPUs (AMD EPYC, Intel Xeon).", "r²SCAN+rVV10 relaxation of the stack in our DFT code, 16 runs (168 atoms): 54 to 119 s each on 16 vCPUs (AMD EPYC)."]}